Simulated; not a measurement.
{"formula": "SrCaNi2P2", "space_group": "P-3m1", "property": "optical response and colour of a metal", "method": {"name": "r²SCAN", "program": "dft", "known_error": "In our tests on 21 metals, its reflectance near 633 nm missed the measured one by 4 percentage points in the median, but by 19 to 28 in copper, TiN and AuAl₂, and in an earlier test by 38 in VN."}, "notes": ["The spectrum is that of independent particles, without local fields or spin–orbit coupling. The free electrons' damping isn't calculated, but taken as 0.1 eV. The transitions between bands are smeared by 0.1 eV, and their lifetimes, which would smooth peaks and dips, are left out.", "The lowest plasmon is taken as the first energy at which ε₁ rises through zero with an ε₂ under 2, or under 5 if that zero is sharp. The strongest peak of energy loss can lie far higher."], "structure": {"cell": {"a": 3.86, "c": 8.719}, "sites": [["Sr", "1a", 0, 0, 0], ["Ca", "1b", 0, 0, 0.5], ["Ni", "2d", "1/3", "2/3", 0.2604], ["P", "2d", "1/3", "2/3", 0.7391]], "relaxed_in": "r²SCAN", "starting_structure": "a calculated one from the Alexandria database"}, "values": {"unscreened_plasma_energy_of_free_electrons_eV": 4.55, "least_unscreened_plasma_energy_over_polarisations_eV": 0.77, "polarisation_of_plasmon_and_onset": "across c", "lowest_plasmon_eV": 3.01, "interband_onset_eV": null, "width_of_clear_window_above_plasmon_eV": 0.0, "reflectance_percent": {"450 nm": 43, "550 nm": 48, "633 nm": 52, "650 nm": 54}, "permittivity_at_633_nm": {"ε1": -0.92, "ε2": 5.4}, "dip_in_reflectance": {"wavelength_nm": 590, "reflectance_percent": 46}, "interband_ε2": {"0.5 eV": 0.85, "0.75 eV": 23, "1 eV": 21, "1.25 eV": 13, "1.5 eV": 7.0, "2 eV": 5.3, "3 eV": 4.8, "5 eV": 5.8}, "plasmonic_quality_−ε1/ε2_at_633_nm": 0.17, "colour_CIELAB": {"L*": 75, "a*": -5, "b*": 6, "C*": 8}, "sunlight_absorbed_by_an_opaque_piece_percent": 46, "daylight_through_a_10_nm_film_percent": 45, "width_of_hyperbolic_range_eV": 0.92, "absorption_of_a_small_sphere_in_water_um2_per_um3": {"400 to 700 nm": 35, "700 to 1350 nm": 5.3}, "mean_interband_ε2_from_800_to_2500_nm": 15}, "ground_state": {"method": "r²SCAN", "program": "dft", "energy_above_hull_meV_per_atom": 30, "magnetic_order": "none", "kind_of_order_is_decided_in_this_method": false}, "notes_on_the_results": {"notes": ["A reflectance is a flat surface's at normal incidence, and the colour is that of its mirror reflection in daylight. They and ε are means over polarisations. The film is free-standing, and the sunlight is AM1.5G. The sphere is far smaller than the wavelength, and a value for a range is a mean over photon energy. The dip is the lowest clear local minimum from 390 to 750 nm, and its place is only rough.", "The crystal is so anisotropic that the film is calculated from the whole tensor of ε, and not from its mean. The film's value is the daylight that passes through flat grains which are much wider than the wavelength, averaged over all their orientations, for unpolarised light that falls face on. A single crystal 10 nm thick would pass 40 to 50%, depending on its orientation. A film whose grains are far smaller than its thickness would pass 45%, by Bruggeman's effective medium. We haven't tested either model of the grains against a measured film, and grains of a size between them can give a value outside both.", "The free electrons' plasma energy is 4.55 eV (5.5 across c and 0.8 along c). The plasmon is given for light polarised across c, where the crystal conducts best. With the transitions between bands, the lowest plasmon lies at 3.01 eV, where that polarisation's ε₁ rises through zero and ε₂, with the free electrons' part, is 2.2. With such a loss a zero counts only if its width is under a fifth of its energy, and this one's width is 0.56 eV. By axis, the lowest plasmons are: 3.01 eV across c and 0.40 eV along c.", "Up to 8 eV, the mean ε₂ of the transitions between bands has local peaks of 29 at 0.9 eV, 6.0 at 4.2 eV and 6.0 at 7.2 eV. For light polarised across c, the ε₂ of the transitions between bands is already over 1 at 0.3 eV, the lowest energy that is looked at, so no onset is given. It is over 1 at the plasmon, so no clear window, in which it would stay under 1, opens there.", "At 633 nm, by axis, ε is −6.3 + 6.0i across c and 9.8 + 4.3i along c. Depending on the polarisation, it reflects 63% across c and 29% along c, a contrast of 34 points.", "Between 0.5 and 5 eV, a small sphere of it in water absorbs with its most prominent peak at 2.67 eV, where its cross-section for each volume is 67 μm² per μm³ and ε is −2.8 + 2.8i for the polarisation that absorbs most. The sphere's plasmon needs ε₁ near −3.5 and a small ε₂.", "From 1.04 eV to 1.96 eV the crystal is hyperbolic: ε₁ is negative for one polarisation and positive for another, and in both larger in size than ε₂. The loss matters least at 1.38 eV, where ε is −21 + 12i across c and 10 + 5.7i along c. Its lower end is set by the negative ε₁, and just beyond it ε is −30 + 31i across c. Its upper end is set by the negative ε₁, and just beyond it ε is −6.0 + 6.0i across c. The next widest such range is from 0.43 to 0.65 eV."]}, "run_times": {"this_property": ["r²SCAN single point with independent-particle optics (6 atoms, 605 k-points, 88 bands, k·p interpolation between the k-points): 56 s on 4 vCPUs (AMD EPYC)."]}}